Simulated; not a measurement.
{"formula": "Cu3AlTe4", "space_group": "P-43m", "property": "orbital make-up of the electronic states", "method": {"name": "r²SCAN, with Löwdin's projections of the states", "program": "our DFT code", "known_error": "In our tests on 61 crystals, our DFT code and VASP agreed within 0.05 eV on a centre and 1 point on a share nine times in ten, but another choice of orbitals often changes a share by 10 to 60% of itself, and typically moves a centre by 0.1 eV, or by 0.3 for an early metal's d and 0.7 for a metal's p."}, "notes": ["Our DFT code projects the states on free atoms' orbitals, made orthogonal by Löwdin's method, and our own script averages over energy, so counts and shares are approximate.", "A shell's centre is the mean energy of the middle 80% of its filled states, over all its element's atoms, and its marks are the means around their 10% and 90% points. Its count includes its share of the bonds, so a formally empty shell has one too.", "Energies are from the Fermi level, and states are counted down to −12 eV, or −17 for Al 3p, Te 5s and Te 5p. A shell may have gaps between its marks, so its centre is a mean and needn't be a level. Weight in a distant band can pull a mark far out, and the centre too.", "Densities of states are of both spins, and are converged to about 5%, except beside narrow peaks and in dips. Those at the Fermi level are averaged over about 0.1 eV, so beside a steep edge they take in its tail.", "The rest of the states lies in shells that aren't named, such as most elements' outer s, or in no orbital, as between the atoms. Most metals' empty p shells aren't projected on, so their neighbours' counts and shares take in part of that weight.", "These states are calculated without spin–orbit coupling, which would split Te 5p."], "values": {"filled_shells": {"Cu 3d": {"electrons_per_atom": 9.7, "centre_eV": -2.72, "lower_mark_eV": -3.7, "upper_mark_eV": -1.4}, "Al 3p": {"electrons_per_atom": 2.1, "centre_eV": null, "lower_mark_eV": null, "upper_mark_eV": -1.6}, "Te 5s": {"electrons_per_atom": 1.8, "centre_eV": -11.22, "lower_mark_eV": -12.2, "upper_mark_eV": -6.0}, "Te 5p": {"electrons_per_atom": 4.5, "centre_eV": -2.91, "lower_mark_eV": -5.2, "upper_mark_eV": -0.6}}, "states_at_the_fermi_level_per_eV_per_atom": 0.65, "mean_states_per_eV_per_atom_in_ranges_from_the_fermi_level": {"−1.5 to 0 eV": 0.73, "−0.3 to 0 eV": 0.54, "0 to 0.3 eV": 0.52, "0 to 1.5 eV": 0.17}, "shares_at_the_fermi_level_percent": {"Te 5p": 70, "Cu 3d": 24, "Te 5s": 1, "the rest": 5}, "states_at_the_fermi_level_per_eV_per_atom_of_its_element": {"Cu 3d": 0.42, "Al 3p": 0.018, "Te 5s": 0.007, "Te 5p": 0.91}}, "structure": {"cell": {"a": 5.829}, "sites": [["Cu", "3c", 0, 0.5, 0.5], ["Al", "1b", 0.5, 0.5, 0.5], ["Te", "4e", 0.2345, 0.2345, 0.2345]], "relaxed_in": "r²SCAN", "starting_structure": "a calculated one from the Alexandria database"}, "ground_state": {"method": "r²SCAN", "program": "our DFT code", "energy_above_hull_meV_per_atom": 56, "magnetic_order": "none"}, "notes_on_the_results": {"notes": ["Part of Al 3p lies far down, among the s bands, which pull its lower mark down to −11.6 eV, and can pull its centre too, which comes out at −5.43 eV, so neither is given as a value.", "Within 1.5 eV of the Fermi level the density of states, per eV and atom and averaged over about 0.1 eV, is highest (1.12) at the lower end of that range. Unaveraged, it is under 0.002, as in a gap or a very light band, from about +0.83 to +1.38 eV.", "The remaining notes are on the crystal's structure and ground state.", "Another structure of this formula, one built by analogy with a form of Cu₃AlSe₄, in space group I-42m, lies 44 meV per atom below the crystal."]}, "run_times": {"this_property": ["Our DFT code, r²SCAN single point with density of states (8 atoms, 6×6×6 k-mesh, 11×11×11 k-mesh for the density of states): 56 s on 4 vCPUs (Intel Xeon)."]}}